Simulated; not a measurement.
{"material": "amorphous La₉₂Hf₈ oxide", "nominal_atomic_percent": {"Hf": 3.15, "La": 36.22, "O": 60.63}, "how_its_cells_were_made": "The learned potential PET-MAD-S 1.6 cooled 6 melts of about 100 atoms (starting temperature 3500 to 4100 K) at 77 to 270 K/ps, with its pressure corrected to DFT's, to 45% of their starting temperature, and then to 300 K in a few ps. VASP, in r²SCAN+rVV10 without spin, then relaxed each glass's atoms and volume at 0 K. Springs kept the hot anions from pairing. So fast a quench leaves more disorder than a real glass has, and the composition may really crystallise or unmix.", "cells": 6, "density": {"method": "The volume that VASP's r²SCAN+rVV10 gave after the learned potential's quench.", "known_error": "It was 4% from the measured density (root mean square) in 45 oxide glasses and dense films.", "g_per_cm3": 6.48}, "thermal_conductivity": {"method": "Calculated by the harmonic theory of Allen and Feldman, in r²SCAN+rVV10 without spin, by our plane-wave PAW DFT code. That relaxed each cell's atoms again at its volume, to 0.003 eV/Å, and found its force constants by perturbation theory, at 500 eV and Γ. They were interpolated to 4×4×4 wavevectors, with the long-ranged forces of the Born charges. A mode's diffusivity sums its couplings to the others by the heat flux, and we gave that sum's delta function a Gaussian's standard deviation of 0.78 to 0.8 meV, which is four spacings of the lower half of the modes. The modes have Bose–Einstein statistics, and the structure is frozen at every temperature. Anharmonicity, the long free paths of sound waves, any electrons' heat and a film's interfaces are left out.", "known_error": "It usually reads low, and it failed its check on films. For about 55 bulk oxide glasses at room temperature, it gave a median 0.8 of the measured value, and 0.65 to 1.1 for eight in ten. About a quarter of those were measured as diffusivities, which we multiplied by our own heat capacities. For 19 oxide and nitride films the median was 0.8 too, but that range was 0.5 to 1.6, and it predicted the changes between one laboratory's films no better than assuming none. In–Zn and In–Ga–Zn oxides read 0.45 to 0.75, and no oxide of Hf or Zr could be checked. Other temperatures are nearly unchecked, and the cold values can be much lower still, as Si₃N₄'s was at 100 K.", "numerical_tests": "In tests on three to fourteen oxide cells each, other k-points, a higher cutoff or HSE06 moved the value at 300 K by under 2%. Twice the atoms moved Al₂O₃'s by 2%, and SiO₂'s by −1 ± 8%. VASP's force constants, with our own sum, agreed within 3% in two cells.", "cautions": ["Some of these results are doubtful; see the notes after them."], "at_300_k_w_per_m_k": 0.737, "its_standard_error_over_the_cells": 0.007, "by_cell_at_300_k_w_per_m_k": {"1": 0.74, "2": 0.721, "3": 0.765, "4": 0.739, "5": 0.731, "6": 0.723}, "thermal_diffusivity_at_300_k_mm2_per_s": 0.349, "by_temperature_w_per_m_k": {"100 K": 0.448, "150 K": 0.576, "200 K": 0.655, "250 K": 0.705, "300 K": 0.737, "400 K": 0.773, "500 K": 0.792, "600 K": 0.803}, "notes_on_the_results": {"cautions": ["In cells 1, 3 and 4, some interpolated modes away from Γ are imaginary, and are left out."]}}, "minimum_thermal_conductivity": {"method": "Cahill and Pohl's formula, for comparison, with the speeds of sound from Voigt's averages of VASP's r²SCAN+rVV10 elastic constants. For those a learned potential proposed how the ions follow a strain.", "known_error": "For about 75 oxides and nitrides, the value at 300 K was a median 1.0 times the measured one, and 0.7 to 1.6 for eight in ten. Such cells' Young's moduli average about a fifth under the measured ones, so the speeds are probably a tenth low.", "longitudinal_and_transverse_speeds_km_per_s": [4.37, 2.14], "at_300_k_w_per_m_k": 0.68, "at_high_temperature_w_per_m_k": 0.73}, "thermodynamics": {"method": "Our harmonic sums over the same r²SCAN+rVV10 modes of our DFT code, at constant volume.", "known_error": "They weren't checked against measurements. They leave out anharmonicity, expansion, the glass transition and the configurational entropy.", "heat_capacity_j_per_g_k": {"100 K": 0.17, "150 K": 0.237, "200 K": 0.28, "250 K": 0.307, "300 K": 0.326, "400 K": 0.347, "500 K": 0.358, "600 K": 0.364}, "vibrational_entropy_at_300_k_j_per_k_and_mole_of_atoms": 26.8, "zero_point_energy_mev_per_atom": 48.2}, "vibrations": {"method": "Our sums over the same harmonic r²SCAN+rVV10 modes and Allen–Feldman diffusivities of our DFT code, with the cells pooled. A participation ratio is 1 where all atoms share a mode's energy equally.", "known_error": "They weren't checked against measurements. In four cells of various glasses, VASP's wavenumbers agreed within about 5 cm⁻¹ (root mean square). So small a cell describes the lowest band poorly, and overstates a localised mode's participation ratio.", "columns": ["per cent of the modes", "their mean diffusivity in mm²/s", "per cent of the conductivity at 300 K", "their mean participation ratio at Γ", "per cent of the infrared intensity at Γ, by the Born charges of every cell"], "by_wavenumber_per_cm": {"0 to 50": [3.7, 0.724, 9.0, 0.23, 0.3], "50 to 100": [12.7, 0.487, 20.4, 0.29, 1.8], "100 to 150": [13.3, 0.419, 18.1, 0.32, 4.8], "150 to 200": [12.0, 0.309, 11.7, 0.39, 11.9], "200 to 250": [10.8, 0.264, 8.6, 0.39, 22.6], "250 to 300": [11.0, 0.304, 9.7, 0.36, 27.5], "300 to 350": [10.1, 0.3, 8.3, 0.34, 15.1], "350 to 400": [8.1, 0.241, 5.0, 0.3, 6.9], "400 to 450": [4.2, 0.192, 1.9, 0.26, 3.1], "450 to 500": [4.4, 0.264, 2.6, 0.31, 2.2], "500 to 550": [5.2, 0.297, 3.1, 0.28, 1.9], "550 to 600": [3.2, 0.254, 1.5, 0.19, 1.2], "600 to 650": [0.5, 0.077, 0.1, 0.07, 0.3], "650 to 700": [0.7, 0.005, 0.0, 0.04, 0.2], "700 to 750": [0.1, 0.003, 0.0, 0.03, 0.0]}}, "dielectric_response": {"method": "Perturbation theory in r²SCAN+rVV10 by our DFT code, on a shifted 2×2×2 mesh, with the ions' part from the harmonic modes at Γ. One soft mode can dominate that part in a cell, so these are medians over every cell.", "known_error": "These weren't themselves checked against measurements. In 356 oxide cells both constants were a median 2% above those of a method in VASP, whose static constant erred by about 25% against measured oxides. That one was 1.6 to 1.8 times too high for five of nine films with much La or Zr, and only 0.4 to 0.6 of the four highest measured constants, those of Nb₂O₅, SrTa₂O₆, LaLuO₃ and a bismuth borate.", "electronic_dielectric_constant": 4.34, "static_dielectric_constant": 27.5, "mean_born_charges_e": {"Hf": 4.72, "La": 4.07, "O": -2.68}}, "notes_on_the_results": {"remarks": ["2 of the 6 melts showed Bragg peaks at first, and ended amorphous only when cooled again, faster."]}, "run_times": ["r²SCAN+rVV10 relaxation, perturbation theory with a field and Allen–Feldman sums in our DFT code, 6 runs (99 to 102 atoms): 761 to 914 s each on 16 vCPUs (AMD EPYC)."]}